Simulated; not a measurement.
{"formula": "La3Pt8Cu", "space_group": "R3m", "property": "Bader charges", "method": {"name": "r²SCAN, with Bader's analysis of the density", "program": "our DFT code", "known_error": "In our tests on over 100 crystals, our DFT code's and VASP's mean charges of an element differed by 0.01 e in the median, and by about 0.3 e at most, in perchlorates, where our DFT code's match a calculation with all the electrons."}, "notes": ["Sites are numbered by element in the order of the structure's list, and are given only where an element's atoms differ by 0.05 e or more.", "A Bader charge is not an oxidation state: in a salt it's usually smaller, and in an alloy it also counts how the atoms share the space.", "Our own script averages the atoms' charges, and gives any maximum of the density on a bond between two like atoms of a non-metal or metalloid to those atoms.", "Electrons between the atoms, as in an electride, count as an atom's unless the density has a maximum there.", "The values leave out spin–orbit coupling."], "values": {"mean_charges_e": {"La": 1.62, "Pt": -0.62, "Cu": 0.11}, "charges_of_unlike_sites_e": {"Pt1": -0.52, "Pt2": -0.69, "Pt3": -0.63, "Pt4": -0.62}, "mean_basin_volumes_Å3": {"La": 19.3, "Pt": 19.6, "Cu": 15.6}}, "structure": {"cell": {"a": 5.461, "c": 26.795}, "sites": [["La", "3a", 0, 0, 0], ["La", "3a", 0, 0, 0.1303], ["La", "3a", 0, 0, 0.521], ["Pt", "3a", 0, 0, 0.3189], ["Pt", "3a", 0, 0, 0.8198], ["Pt", "9b", 0.1671, 0.8329, 0.4024], ["Pt", "9b", 0.1679, 0.8321, 0.9035], ["Cu", "3a", 0, 0, 0.6512]], "relaxed_in": "r²SCAN", "starting_structure": "a calculated one from the Alexandria database"}, "ground_state": {"method": "r²SCAN", "program": "our DFT code", "energy_above_hull_meV_per_atom": 37, "magnetic_order": "none"}, "run_times": {"this_property": ["Our DFT code, r²SCAN single point with Bader charges (12 atoms, 500 k-points): 68 s on 4 vCPUs (AMD EPYC)."]}}